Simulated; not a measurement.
{"formula": "RbAg2SbS4", "space_group": "P3_221", "property": "relaxed structure and ground state", "method": {"name": "PBE+D3", "program": "dft", "in_general": "The crystal is relaxed with density functional theory in a plane-wave PAW code, using PBE+D3, with spin. That is PBE, a GGA functional, with the D3(BJ) correction for dispersion forces. DFT starts from a learned potential's guess (PET-MAD or PET-OMat) where that lies near the starting structure, and from the starting structure too where the guess goes far. A few collinear magnetic orders are tried wherever a moment survives, and the relaxation keeps the starting symmetry unless such an order lowers it. All this is at 0 K, for perfectly ordered crystals, without zero-point energy, spin–orbit coupling or a Hubbard U."}, "structure": {"cell": {"a": 6.609, "c": 16.611}, "sites": [["Rb", "3a", 0.4418, 0, "2/3"], ["Ag", "6c", 0.0931, 0.3886, 0.572], ["Sb", "3b", 0.2823, 0, "1/6"], ["S", "6c", 0.0202, 0.5012, 0.9491], ["S", "6c", 0.0952, 0.7577, 0.5066]], "relaxed_in": "PBE+D3", "starting_structure": "a measured one from the Crystallography Open Database", "before_relaxation": {"space_group": "P3_221", "cell": {"a": 6.63, "c": 16.7}, "sites": [["Rb", "3a", 0.443, 0, "2/3"], ["Ag", "6c", 0.0979, 0.3807, 0.5705], ["Sb", "3b", 0.2782, 0, "1/6"], ["S", "6c", 0.0198, 0.4934, 0.9467], ["S", "6c", 0.0924, 0.7598, 0.5079]]}}, "values": {"volume_Å3_per_atom": 26.18, "density_g_per_cm3": 4.37, "formation_energy_eV_per_atom": -0.385, "band_gap_eV": 0.59, "least_direct_gap_eV": 0.72, "magnetic_order": "none"}, "measured": ["Measured at an unlisted temperature: a = 6.630 Å and c = 16.700 Å (Schimek et al., Journal of Solid State Chemistry, 1996; COD 1509707). The relaxed volume is 1.2% smaller. In the measured cell, the relaxed fractional coordinates put every atom within 0.08 Å of its measured place."], "notes_on_the_results": {"notes": ["Relaxed RbAg₂SbS₄: space group P3_221, 24 atoms in the primitive cell, 26.18 Å³ per atom, 4.37 g/cm³", "Neighbours: Rb has 8 S at 3.35 to 3.49 Å. Ag has 4 S at 2.47 to 2.69 Å [AgS₄, with angles of 92 to 145°]. Sb has 4 S (2 at 2.37 and 2 at 2.38 Å) [SbS₄ tetrahedron]. S1 has 1 Sb at 2.37 Å, 2 Ag at 2.48 and 2.69 Å and 2 Rb at 3.37 and 3.49 Å. S2 has 1 Sb at 2.38 Å, 2 Ag at 2.47 and 2.66 Å and 2 Rb at 3.35 and 3.42 Å. The shortest Ag–Sb distance is 3.77 Å and Rb–Ag 3.85 Å.", "DFT ends in this structure both from the starting structure and from a learned potential's guess.", "Formation energy: −0.385 eV per atom, from bcc Rb (space group Im-3m), fcc Ag (space group Fm-3m), rhombohedral Sb (space group R-3m) and orthorhombic S₈ (space group Fddd).", "Magnetism: no moments survive from a start with parallel spins.", "Band gap (PBE+D3): 0.59 eV, indirect, from A to Γ. At their nearest, the two edges' k-points lie 0.19 Å⁻¹ apart. The least direct gap is 0.72 eV, at a point near k = (0, 0, 0.11). Here k is in the reciprocal axes of the conventional cell."]}, "run_times": {"this_calculation": ["PBE+D3 single point, 4 runs (24 atoms): from 38 s (72 k-points) to 46 s (36 k-points, spin-polarised) on 4 vCPUs (AMD EPYC), summing to 2.8 min.", "PBE+D3 relaxation, 2 runs (24 atoms, 36 k-points): 11 s (6 steps) and 31 s (5 steps) on 16 vCPUs.", "PBE+D3 single point with band energies (24 atoms, 50 k-points, bands at 51 k-points): 28 s on 16 vCPUs (Intel Xeon).", "PBE+D3 single point with band energies, 2 runs (24 atoms, 50 k-points): 43 s (bands at 13 k-points) and 46 s (bands at 14 k-points) on 4 vCPUs (AMD EPYC).", "s-dftd3, D3 dispersion energies at several volumes (24 atoms): 2 s on 4 vCPUs (AMD EPYC).", "Together these used 36 vCPU-minutes."]}}